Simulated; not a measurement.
{"formula": "Mg2Cu3Ge", "space_group": "R-3m", "property": "electric field gradients and quadrupole couplings", "method": {"name": "r²SCAN", "program": "dft", "known_error": "In our tests on 74 crystals, 83 quadrupole couplings of various elements lay typically 10% from the measured ones, and within 25% four times in five, though small ones can be far off."}, "notes": ["The gradients are for atoms at rest. Vzz is the tensor's principal value of largest size. A coupling is the size of eQVzz/h, for the isotope's tabulated quadrupole moment Q (Stone, IAEA, INDC(NDS)-0833, 2021)."], "caution": "Some of these results are doubtful; see the notes after them.", "structure": {"cell": {"a": 5.013, "c": 12.019}, "sites": [["Mg", "6c", 0, 0, 0.376], ["Cu", "9d", 0.5, 0, 0.5], ["Ge", "3a", 0, 0, 0]], "relaxed_in": "r²SCAN", "starting_structure": "a calculated one from the Alexandria database"}, "values": {"sites": {"Mg": {"Vzz_1e21_V_per_m2": -0.93, "asymmetry": 0.0, "isotope": "25Mg", "quadrupole_coupling_size_MHz": 4.49, "highest_NQR_line_MHz": 1.35}, "Cu": {"Vzz_1e21_V_per_m2": -3.76, "asymmetry": 0.67, "Vzz_axis": "at 67° to its shortest bond (to Ge)", "isotope": "63Cu", "quadrupole_coupling_size_MHz": 20.0, "highest_NQR_line_MHz": 10.7}, "Ge": {"Vzz_1e21_V_per_m2": -2.85, "asymmetry": 0.0, "isotope": "73Ge", "quadrupole_coupling_size_MHz": 13.5, "highest_NQR_line_MHz": 2.25}}}, "ground_state": {"method": "r²SCAN", "program": "dft", "energy_above_hull_meV_per_atom": 33, "magnetic_order": "none"}, "notes_on_the_results": {"notes": ["By Löwdin's projections, Cu's d orbitals hold 9.78 electrons, and dxy + dx²−y² − (dxz + dyz)/2 − dz² is −0.01, with z along the axis of Vzz. These counts move charge from anions to cations, so they compare only between sites with like neighbours, and to about 0.03 electron. A positive imbalance makes Vzz more positive, but uneven p orbitals, which aren't counted, often outweigh it.", "At Mg and Ge, a coarser mesh of k-points may change the gradient by up to a quarter, or by 0.04 × 10²¹ V/m² where it is small.", "The remaining notes are on the crystal's structure and ground state.", "The crystal lies 33 meV per atom above another structure of this formula, one from the Materials Project in space group P6_3/mmc."]}, "run_times": {"this_property": ["r²SCAN single point with electric field gradients (6 atoms, 17×17×17 k-mesh): 13 s on 16 vCPUs (Intel Xeon).", "r²SCAN single point with electric field gradients (6 atoms, 13×13×13 k-mesh): 35 s on 4 vCPUs (Intel Xeon).", "r²SCAN single point (6 atoms, 10×10×10 k-mesh): 23 s on 4 vCPUs (Intel Xeon).", "Together these used 7.3 vCPU-minutes."]}}